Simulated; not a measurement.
{"formula": "RuSe2", "space_group": "Pa-3", "property": "the gap and the moments in a hybrid functional", "method": {"name": "a hybrid functional, starting from the crystal as relaxed in r²SCAN", "program": "dft", "settings": {"hybrid": "r2SCANh"}, "run_in": "r²SCANh", "as_run": ["The DFT code calculated the crystal as relaxed in r²SCAN, with no atom moved, in r²SCANh, which has 10% exact exchange at every range, with the rest of exchange and correlation from r²SCAN."], "in_general": "Bands and any moments are made self-consistent in the hybrid from the ground state's magnetic order, with atoms held and without spin–orbit coupling. The less a crystal screens, the more exact exchange it needs. In our tests against 125 nonmagnetic solids' measured gaps, HSE06 was mostly nearer where PBE0 gave under 5 eV, which averaged 0.5 too wide. PBE0 was nearer above. Beyond 6.5 eV both fell short. The DFT code gives the levels and the moments, and our own scripts find the band edges among them."}, "notes": ["The DFT code calculated the crystal as relaxed in r²SCAN, with no atom moved, in r²SCANh, which has 10% exact exchange at every range, with the rest of exchange and correlation from r²SCAN."], "structure": {"cell": {"a": 5.971}, "sites": [["Ru", "4a", 0, 0, 0], ["Se", "8c", 0.3803, 0.3803, 0.3803]], "relaxed_in": "r²SCAN", "starting_structure": "a measured one from the Crystallography Open Database"}, "values": {"band_gap_by_r²SCANh_in_eV": 1.1}, "notes_on_the_results": {"notes": ["Band gap (r²SCANh): 1.10 eV, indirect, from a point near k = (0.4, 0, 0) to Γ. The least direct gap is 1.32 eV, at Γ. r²SCAN's own gap is 0.50 eV, and its least direct gap is 0.81 eV. Here k is in the reciprocal axes of the conventional cell."]}, "run_times": {"this_calculation": ["r²SCANh single point (12 atoms, 5×5×5 k-mesh): 65 s on 16 vCPUs (Intel Xeon).", "r²SCANh single point with band energies (12 atoms, 5×5×5 k-mesh, bands at 2 k-points): 37 s on 16 vCPUs (AMD EPYC).", "Together these used 27 vCPU-minutes."]}}